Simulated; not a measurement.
{"formula": "AgCr2S4", "space_group": "C2/m", "property": "band gap", "method": {"name": "HSE06, without phonons or spin–orbit coupling", "program": "dft", "known_error": "In our tests HSE06 left no gap in two magnets that are measured to have one of about 1 eV or more."}, "notes": ["The calculation keeps the crystal's symmetry, so it could miss a gap that needs orbitals or charges to order, or atoms to pair.", "The remaining notes are on the crystal's structure and ground state.", "Without a U, r²SCAN can turn an insulating sulfide or selenide with moments into a metal, as r²SCAN did GaV₄S₈ in our tests, though most such metals had no gap in HSE06 either.", "r²SCAN can give a metal moments that are too large, or that the real one lacks, and can choose the wrong order."], "caution": "The crystal's structure or ground state is in some doubt; see the notes after the results.", "values": {"band_gap_eV": 0.0}, "structure": {"cell": {"a": 13.773, "b": 3.492, "c": 5.97, "beta": 116.23}, "sites": [["Ag", "2a", 0, 0, 0], ["Cr", "4i", 0.2584, 0, 0.2721], ["S", "4i", 0.1376, 0, 0.4668], ["S", "4i", 0.3503, 0, 0.014]], "relaxed_in": "r²SCAN", "starting_structure": "a calculated one from the Alexandria database"}, "ground_state": {"method": "r²SCAN", "program": "dft", "energy_above_hull_meV_per_atom": 47, "band_gap_eV": 0.0, "magnetic_order": "ferromagnetic"}, "notes_on_the_results": {"notes": ["It isn't counted as a half-metal in HSE06: the minority spin has a gap of 2.27 eV, but the Fermi level lies at or beyond its lower edge.", "The remaining notes are on the crystal's structure and ground state.", "Another structure of this formula, one from the Materials Project in space group Fd-3m, lies 42 meV per atom below the crystal."]}, "run_times": {"this_property": ["HSE06 single point with band energies, 2 runs (7 atoms, 135 k-points, bands at 14 k-points, spin-polarised): 40 to 43 s each on 16 vCPUs (AMD EPYC).", "PBEsol+U single point, 6 runs (7 atoms, 36 k-points, spin-polarised): 6 to 8 s each on 4 vCPUs (AMD EPYC), summing to 43 s.", "PBEsol+U search for the lowest filling of the orbitals (7 atoms, 36 k-points, spin-polarised, light settings): 5 s on 4 vCPUs (AMD EPYC).", "Together these used 25 vCPU-minutes."]}}